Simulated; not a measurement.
{"material": "amorphous Al₈₀P₂₀ oxide", "nominal_atomic_percent": {"Al": 29.63, "O": 62.96, "P": 7.41}, "how_its_cells_were_made": "The learned potential PET-MAD-S 1.6 cooled 6 melts of about 99 atoms (starting temperature 3200 to 3600 K) at 70 to 79 K/ps, with its pressure corrected to DFT's, to 45% of their starting temperature, and then to 300 K in a few ps. VASP, in r²SCAN+rVV10 without spin, then relaxed each glass's atoms and volume at 0 K. Springs kept the hot anions from pairing. So fast a quench leaves more disorder than a real glass has, and the composition may really crystallise or unmix.", "cell": "Number 5 of 6. One cell's values scatter about the glass's.", "atoms_in_the_cell": {"Al": 30, "O": 65, "P": 8}, "structure": {"method": "A learned potential's quench, last relaxed in r²SCAN+rVV10 by our DFT code.", "cubic_cell_side_angstrom": 10.744, "positions_angstrom": {"Al": [[5.1, 9.95, 1.79], [1.31, 2.94, 9.29], [9.5, 9.2, 8.92], [10.08, 2.39, 0.25], [4.78, 4.42, 1.83], [0.24, 3.22, 4.26], [7.56, 8.36, 0.32], [8.25, 1.88, 5.33], [2.09, 0.16, 0.5], [8.75, 1.59, 2.45], [9.99, 9.95, 1.46], [4.76, 10.25, 6.87], [0.38, 5.47, 10.45], [7.69, 9.72, 3.86], [4.7, 8.78, 4.22], [0.66, 1.48, 6.35], [9.0, 1.61, 8.3], [3.86, 4.4, 8.13], [2.01, 8.88, 2.6], [8.09, 6.96, 3.31], [6.1, 1.99, 7.98], [3.02, 8.71, 9.01], [1.97, 9.61, 5.58], [5.04, 10.48, 9.98], [2.48, 1.04, 3.65], [1.8, 3.13, 1.65], [4.34, 2.74, 10.49], [7.32, 3.38, 10.57], [6.69, 4.43, 6.91], [1.09, 0.39, 8.63]], "O": [[4.52, 5.39, 3.36], [8.58, 10.56, 2.6], [7.54, 2.43, 9.09], [10.01, 8.44, 2.42], [8.08, 10.7, 5.43], [6.26, 9.4, 6.48], [6.97, 5.69, 3.82], [1.31, 10.61, 6.8], [5.02, 1.16, 6.89], [1.04, 3.89, 2.96], [1.89, 9.89, 9.53], [6.96, 1.54, 3.88], [3.13, 3.33, 9.32], [2.08, 1.38, 2.0], [3.78, 8.92, 2.67], [9.65, 1.7, 6.56], [7.77, 5.52, 7.84], [5.17, 7.25, 4.79], [0.02, 8.11, 8.26], [8.56, 9.03, 7.4], [5.63, 0.97, 1.88], [0.66, 3.71, 0.3], [9.1, 9.31, 10.69], [5.53, 3.24, 2.96], [1.31, 1.83, 4.76], [9.76, 6.2, 3.36], [0.59, 6.17, 6.77], [2.38, 7.73, 7.69], [1.4, 1.41, 10.22], [10.62, 6.43, 1.05], [5.56, 5.05, 5.72], [3.44, 3.39, 1.19], [8.46, 2.75, 1.06], [5.17, 1.42, 9.6], [3.82, 10.51, 0.53], [9.38, 2.41, 3.96], [7.49, 0.45, 7.79], [1.11, 9.69, 1.32], [9.79, 5.86, 9.34], [2.08, 5.9, 10.42], [0.91, 4.49, 8.44], [1.37, 7.27, 2.91], [6.14, 9.51, 0.28], [10.06, 0.12, 8.73], [4.35, 5.87, 0.83], [0.87, 8.27, 5.79], [7.32, 2.87, 6.43], [10.18, 1.05, 1.37], [7.51, 7.5, 1.76], [3.56, 7.85, 10.4], [0.41, 3.94, 5.94], [7.7, 5.06, 10.32], [5.71, 3.61, 0.39], [3.75, 9.47, 5.62], [4.44, 9.64, 8.52], [1.41, 1.99, 7.81], [5.98, 9.67, 3.4], [8.09, 8.21, 4.48], [4.14, 5.88, 9.03], [1.84, 10.12, 3.92], [2.7, 4.69, 6.78], [5.46, 3.73, 7.98], [10.06, 2.63, 9.3], [4.26, 1.27, 3.92], [7.83, 7.42, 9.52]], "P": [[1.19, 4.74, 6.97], [0.93, 7.64, 7.17], [7.61, 10.02, 6.78], [5.55, 5.82, 4.39], [8.27, 5.95, 9.23], [5.57, 1.76, 3.19], [3.55, 6.32, 10.39], [10.65, 7.04, 2.45]]}}, "density": {"method": "The volume that VASP's r²SCAN+rVV10 gave after the learned potential's quench.", "known_error": "It was 4% from the measured density (root mean square) in 45 oxide glasses and dense films.", "g_per_cm3": 2.81}, "thermal_conductivity": {"method": "Calculated by the harmonic theory of Allen and Feldman, in r²SCAN+rVV10 without spin, by our plane-wave PAW DFT code. That relaxed the cell's atoms again at its volume, to 0.003 eV/Å, and found its force constants by perturbation theory, at 500 eV and Γ. They were interpolated to 4×4×4 wavevectors, with the long-ranged forces of the Born charges. A mode's diffusivity sums its couplings to the others by the heat flux, and we gave that sum's delta function a Gaussian's standard deviation of 1.5 meV, which is four spacings of the lower half of the modes. The modes have Bose–Einstein statistics, and the structure is frozen at every temperature. Anharmonicity, the long free paths of sound waves, any electrons' heat and a film's interfaces are left out.", "known_error": "It usually reads low, and it failed its check on films. For about 55 bulk oxide glasses at room temperature, it gave a median 0.8 of the measured value, and 0.65 to 1.1 for eight in ten. About a quarter of those were measured as diffusivities, which we multiplied by our own heat capacities. For 19 oxide and nitride films the median was 0.8 too, but that range was 0.5 to 1.6, and it predicted the changes between one laboratory's films no better than assuming none. In–Zn and In–Ga–Zn oxides read 0.45 to 0.75, and no oxide of Hf or Zr could be checked. Other temperatures are nearly unchecked, and the cold values can be much lower still, as Si₃N₄'s was at 100 K.", "at_300_k_w_per_m_k": 1.11, "along_x_y_and_z_at_300_k_w_per_m_k": [1.16, 1.01, 1.16], "by_temperature_w_per_m_k": {"100 K": 0.476, "150 K": 0.711, "200 K": 0.887, "250 K": 1.02, "300 K": 1.11, "400 K": 1.23, "500 K": 1.31, "600 K": 1.35}}, "dielectric_response": {"method": "Perturbation theory in r²SCAN+rVV10 by our DFT code, on a shifted 2×2×2 mesh, with the ions' part from the harmonic modes at Γ. One soft mode can dominate that part in a cell.", "known_error": "These weren't themselves checked against measurements. In 356 oxide cells both constants were a median 2% above those of a method in VASP, whose static constant erred by about 25% against measured oxides. That one was 1.6 to 1.8 times too high for five of nine films with much La or Zr, and only 0.4 to 0.6 of the four highest measured constants, those of Nb₂O₅, SrTa₂O₆, LaLuO₃ and a bismuth borate.", "electronic_dielectric_constant": 2.53, "static_dielectric_constant": 7.68, "mean_born_charges_e": {"Al": 2.74, "O": -1.7, "P": 3.56}}, "run_times": ["r²SCAN+rVV10 relaxation, perturbation theory with a field and Allen–Feldman sums in our DFT code (103 atoms): 417 s on 16 vCPUs (AMD EPYC)."]}